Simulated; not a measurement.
{"formula": "MgSnTeO6", "space_group": "P-31c", "property": "lattice thermal conductivity", "of": {"temperature_K": 600}, "method": {"name": "the phonons' Boltzmann equation with three-phonon, four-phonon and isotope scattering, and wave-like tunnelling between branches, on forces from r²SCAN", "program": "The DFT code, phono3py 4.13 and FourPhonon 1.3, with our own scripts for the force constants", "known_error": "In our test of r²SCAN near 300 K on 44 crystals that are bonded in three dimensions, it lay typically 13% above single crystals' measured values and 50% above polycrystals', and one in ten was off by a factor of 2."}, "notes": ["The crystal is taken as perfectly ordered, and any mixing of its elements on one kind of site, as in a solid solution, would usually lower the conductivity, and greatly if their masses differ widely.", "The conductivity is a mean over directions, for the perfect lattice as it is at 0 K, whether or not that survives to this temperature.", "The force constants were fitted to the forces in 78 randomly displaced supercells, with Born charges found by perturbation theory with r²SCAN.", "The strongest bonds set the cubic forces' share, which says little of a loosely held atom.", "The carriers' medians are weighted by the heat that each mode carries, and that of the free path needn't be the product of the other two. These medians follow whichever modes still carry the heat, so more scattering can raise them.", "Branches are counted from the lowest at each wavevector.", "The phonons' mesh has 405 wavevectors, and a listed mode's share of the heat is that of all its equivalent wavevectors together. The modes nearest Γ also stand for the longer waves that the mesh misses, so their shares, and those of the lowest frequencies, depend on the mesh.", "Tunnelling between branches is in the conductivity, and is left out of the shares of the heat and of the medians.", "Wavevectors q are in the reciprocal axes of the conventional cell.", "The values leave out spin–orbit coupling.", "The remaining notes are on the crystal's structure and ground state.", "The gap of an oxide of Zn, Cd, In or tetravalent Sn in r²SCAN is often half the real one."], "structure": {"cell": {"a": 5.089, "c": 8.858}, "sites": [["Mg", "2c", "1/3", "2/3", 0.25], ["Sn", "2b", 0, 0, 0], ["Te", "2d", "2/3", "1/3", 0.25], ["O", "12i", 0.0181, 0.3511, 0.63]], "relaxed_in": "r²SCAN", "starting_structure": "a calculated one from the Alexandria database"}, "values": {"conductivity_W_per_m_K": 9.5, "conductivity_by_axis_W_per_m_K": {"a": 8.7, "b": 8.7, "c": 11}, "isotopically_pure_conductivity_W_per_m_K": 9.6, "conductivity_in_100_nm_grains_W_per_m_K": 6.5, "conductivity_by_axis_within_one_100_nm_grain_W_per_m_K": {"a": 6.0, "b": 6.0, "c": 7.7}, "frequency_below_which_heat_is_carried_in_100_nm_grains_cm-1": {"50%": 114, "90%": 267}, "percent_of_heat_by_the_lowest_three_branches_in_100_nm_grains": 59, "lattice_thermal_diffusivity_mm2_per_s": 2.8, "isochoric_heat_capacity_MJ_per_m3_K": 3.41, "heat_carriers": {"median_free_path_nm": 34, "median_speed_km_per_s": 3.9, "median_lifetime_ps": 8.3, "percent_of_heat_capacity_that_carries_half_the_heat": 0.94}, "frequency_below_which_heat_is_carried_cm-1": {"50%": 91, "90%": 211}, "percent_of_heat_by_frequency_cm-1": {"0 to 50": 22, "50 to 100": 36, "100 to 150": 24, "150 to 200": 7, "200 to 250": 4, "250 to 300": 3, "over 300": 5}, "percent_of_heat_by_branch": {"1": 26, "2": 18, "3": 27, "4": 6, "5": 6, "6": 3, "7 to 54": 15}, "modes_that_carry_the_most_heat": [{"branch": 3, "at": "q = (1/9, 0, 0)", "equivalent_wavevectors": 6, "frequency_cm-1": 61, "speed_km_per_s": 7.0, "lifetime_ps": 22, "percent_of_heat": 6.8}, {"branch": 1, "at": "q = (1/9, 0, 1/5)", "equivalent_wavevectors": 12, "frequency_cm-1": 41, "speed_km_per_s": 3.5, "lifetime_ps": 49, "percent_of_heat": 6.6}, {"branch": 3, "at": "q = (1/9, 0, 1/5)", "equivalent_wavevectors": 12, "frequency_cm-1": 83, "speed_km_per_s": 7.0, "lifetime_ps": 9.7, "percent_of_heat": 5.0}, {"branch": 3, "at": "q = (0, 0, 1/5)", "equivalent_wavevectors": 2, "frequency_cm-1": 50, "speed_km_per_s": 6.5, "lifetime_ps": 53, "percent_of_heat": 4.5}, {"branch": 1, "at": "q = (1/9, 0, 0)", "equivalent_wavevectors": 6, "frequency_cm-1": 35, "speed_km_per_s": 4.1, "lifetime_ps": 31, "percent_of_heat": 3.3}, {"branch": 2, "at": "q = (1/9, 0, 1/5)", "equivalent_wavevectors": 12, "frequency_cm-1": 49, "speed_km_per_s": 4.3, "lifetime_ps": 15, "percent_of_heat": 2.9}, {"branch": 2, "at": "q = (1/9, 0, 0)", "equivalent_wavevectors": 6, "frequency_cm-1": 39, "speed_km_per_s": 4.6, "lifetime_ps": 19, "percent_of_heat": 2.6}, {"branch": 1, "at": "q = (1/9, 0, 2/5)", "equivalent_wavevectors": 12, "frequency_cm-1": 65, "speed_km_per_s": 3.9, "lifetime_ps": 18, "percent_of_heat": 2.3}], "heat_capacity_weighted_anharmonic_linewidth_percent_of_frequency": 1.7, "cubic_forces_at_classical_thermal_displacements_percent_of_harmonic": 18, "four_phonon_percent_of_heat_carrying_phonons_scattering": 4, "tunnelling_percent_of_conductivity": 6}, "ground_state": {"method": "r²SCAN", "program": "dft", "energy_above_hull_meV_per_atom": 57, "magnetic_order": "none"}, "notes_on_the_results": {"notes": ["The conductivity would be 4% higher without four-phonon scattering, and 1% higher in the relaxation-time approximation.", "Our own correction for the longest sound waves, which phono3py's mesh samples poorly, gives 13% of the conductivity.", "The grains' walls are taken to scatter every phonon. The conductivity in grains includes 0.54 W/(m K) of tunnelling, which was calculated again with the walls' scattering added to the modes' widths. The values by axis within one grain include tunnelling.", "Tunnelling isn't calculated again for the mean values without four-phonon scattering and with one isotope of each element, but is held at 0.54 W/(m K).", "By the fitted force constants, the lowest optical mode at Γ is 154 cm⁻¹, moving the atoms mostly perpendicular to c, with 58% of its kinetic energy on Te, 31% on O and 11% on Mg; and the lowest mode of the waves that double the cell, at A, is 85 cm⁻¹, moving the atoms mostly perpendicular to c, with 35% of its kinetic energy on Te, 33% on Sn and 25% on O. A mode can be low because its atoms are heavy, so these shares needn't show which atom is held most loosely.", "A separate calculation of its harmonic spectrum, by frozen waves, found no imaginary mode at its own wavevectors.", "The remaining notes are on the crystal's structure and ground state.", "The crystal lies 57 meV per atom above another structure of this formula, one built by analogy with a form of MnSnTeO₆, in space group P321."]}, "run_times": {"this_property": ["Drawing of randomly displaced supercells: 2 s on 4 vCPUs (Intel Xeon).", "r²SCAN single point, 66 runs: from 5 s (72 atoms, 6 k-points) to 15 s (90 atoms, 2×2×2 k-mesh) on 16 vCPUs, summing to 9.2 min.", "r²SCAN single point, 16 runs (54 atoms): from 7 s (6 k-points) to 13 s (2×2×2 k-mesh) on 4 vCPUs (AMD EPYC), summing to 2.8 min.", "r²SCAN DFPT permittivity and Born charges with their ground state (18 atoms, 75 k-points, further k-points of its own for the field's response): 19 s on 16 vCPUs (AMD EPYC).", "phono3py and FourPhonon, phonon Boltzmann transport with three-phonon scattering and randomly sampled four-phonon processes, after a fit of force constants to given forces (18 atoms, 405 three-phonon q-points): 3.5 min on 16 vCPUs (AMD EPYC).", "Together these used 3.6 vCPU-hours."]}}